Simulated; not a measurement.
{"formula": "CsEuAg2Te4", "space_group": "P4mm", "property": "magnetic ground state among collinear orders", "method": {"name": "r²SCAN+rVV10", "program": "dft", "known_error": "On compounds whose moments are Eu's in our tests, it told rightly whether a magnet has a net moment or is an antiferromagnet in 40 of 65, gave a net moment to 25 of the 51 antiferromagnets, and gave moments to all 6 that have no magnetic order. Its competing phases and elements may have used any of our builds. Put on one zero, their energies agreed within 0.13 meV per atom in nine of ten, but about one magnetic run in fifty ended in another state."}, "notes": ["The moments are spins alone, and a site's is that within a sphere whose radius is about 0.4 of its atom's shortest bond.", "A label such as Te1 counts that element's sites, in the structure's order.", "The values with spin–orbit coupling rest on a further run, with no atom moved and the spins started along c. All the others leave it out.", "The polarisation is averaged over about 0.1 eV.", "Eu's filled 4f levels lie too high, and can add states of one spin at the Fermi level, so the polarisation may be far too large.", "r²SCAN puts Eu's filled 4f levels too high, which narrows the gap of a compound of divalent Eu or closes it, and its volume can be 5% too small."], "caution": "Some of these results are doubtful; see the notes after them.", "structure": {"cell": {"a": 4.483, "c": 12.364}, "sites": [["Cs", "1a", 0, 0, 0], ["Ag", "2c", 0.5, 0, 0.2954], ["Eu", "1b", 0.5, 0.5, 0.5325], ["Te", "1a", 0, 0, 0.4518], ["Te", "1b", 0.5, 0.5, 0.159], ["Te", "2c", 0.5, 0, 0.7368]], "relaxed_in": "r²SCAN+rVV10", "starting_structure": "a calculated one, made by putting other elements into a structure from the Materials Project or the Crystallography Open Database and relaxing it with the learned potential PET-OMat"}, "values": {"magnetic_order": "ferromagnetic", "kind_of_order_is_decided_in_this_method": false, "net_moment_μB_per_formula_unit": 6.68, "magnetisation_T": 0.31, "site_moments_μB": {"Eu": 6.8, "Te1": -0.05, "Te3": -0.05}, "spin_polarisation_at_fermi_level_percent": 74, "with_spin_orbit": {"sizes_of_spin_moments_μB": {"Eu": 6.76}, "net_spin_moment_μB_per_formula_unit": 6.67}, "without_it_on_the_same_k_points": {"sizes_of_spin_moments_μB": {"Eu": 6.81}, "net_spin_moment_μB_per_formula_unit": 6.69}, "list_of_orders": [{"order": "parallel spins", "energy_meV_per_magnetic_atom": 0}, {"order": "spins opposed in none of the Eu–Eu pairs at 4.48 Å, none at 6.34 Å and all at 12.36 Å", "energy_meV_per_magnetic_atom": 0.0}, {"order": "spins opposed in half of the Eu–Eu pairs at 4.48 Å, all at 6.34 Å and all at 12.36 Å", "energy_meV_per_magnetic_atom": 3.1}, {"order": "spins opposed in half of the Eu–Eu pairs at 4.48 Å, all at 6.34 Å and none at 12.36 Å", "energy_meV_per_magnetic_atom": 3.1}]}, "ground_state": {"method": "r²SCAN+rVV10", "program": "dft", "energy_above_hull_meV_per_atom": 0}, "notes_on_the_results": {"notes": ["By their coarse meshes of k-points, the list's energies can be several meV off.", "The magnetic order is undecided, since the lowest states are too close to rank with confidence. One of them has opposed spins and no net moment, and the values are for another. The pairs that Te bridges at over 140° are Eu–Te–Eu at 6.34 Å (145°).", "This is the lowest state found from 11 collinear starts. The list's distances and energies, per Eu, are from rougher runs with fewer k-points, on the structure relaxed from parallel spins. With the full k-points, and relaxed only where that promised a gain, the best other state lies 0.1 meV per Eu higher. The list leaves out further states, from +9.8 up.", "r²SCAN+rVV10 can choose the wrong magnetic order in a metal."]}}